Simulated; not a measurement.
{"material": "amorphous La₀.₆Zr₀.₄O₁.₇ on SiGe₃", "family": "amorphous insulators on silicon, germanium and other cubic channels", "design": {"channel": "SiGe3", "host": "La", "guest": "Zr", "share": 0.4, "nitrogen": 0}, "what": "one cell of amorphous La₀.₆Zr₀.₄O₁.₇", "formula": "La22Zr15O63", "method": "Quenched from the melt with the learned potential PET-MAD, which also gave the vibrations, and relaxed with its cell in r²SCAN (our DFT code). The gap with vibrations is from one snapshot, so its difference from the gap at rest is noisy. A gap is at Γ. It passes over one filled level for every 20 anions, and up to as many empty ones that are spread over fewer than ten atoms. The optical permittivity is from r²SCAN in VASP.", "check_against_measurements": {"summary": "This method failed its check, against internal photoemission from one group on 12 channels and photoemission from seven groups on silicon. Between channels, a change in the insulator's conduction edge over the channel's valence edge was 0.68 eV off (root mean square), where 0.5 was allowed and predicting no change gives 0.70. A change of insulator was 0.69 eV off for electrons, against 0.64, and 0.87 for holes, against 0.92. Without silica, both were about twice as far off as predicting no change. Against internal photoemission, the conduction edges of insulators other than silica lay 0.5 eV too low on silicon, on average, and 0.5 eV too high on germanium. Barriers for holes were 0.7 eV too high on average, and Al₂O₃'s and HfO₂'s on silicon 0.9 to 2.3 eV too high. Nine of the alloy channels weren't compared, SiGe among them. The channel's gap, which the barrier for electrons subtracts, is unchecked, as are the density, the permittivity and the bonds.", "properties": {}}, "caveats": ["By our own rule, a cell is partly crystallised if its cations' strongest Bragg peak is over half a perfect crystal's. Glassy ones have 0.15 to 0.4 of it, and some lie between.", "The hybrid's gaps of these glasses can miss those of real films by about 2 eV either way. Silica's is 9.9 eV against a measured 8.9 (Afanas'ev and Stesmans, 2000)."], "quench_ps": 13.8, "partly_crystallised": false, "density_g_cm3": 5.762, "optical_permittivity_zz": 4.303, "gap_ev": {"r2scan": 4.214, "hse06": 5.224, "dielectric_dependent_pbe0": 5.816, "dielectric_dependent_pbe0_with_vibrations": 5.609}, "cations": {"La": {"anions_around": 7.0, "median_bond_angstrom": 2.497}, "Zr": {"anions_around": 6.0, "median_bond_angstrom": 2.101}}, "largest_force_left_ev_angstrom": 0.049, "structure_from_learned_potential": {"lattice_angstrom": [[11.601, 0.0, 0.0], [0.0, 11.601, 0.0], [0.0, 0.0, 11.601]], "sites_fractional": [["Zr", 0.5938, 0.4616, 0.4716], ["Zr", 0.3004, 0.0848, 0.6951], ["O", 0.4393, 0.3999, 0.5552], ["La", 0.7496, 0.8447, 0.8251], ["La", 0.0948, 0.8614, 0.8424], ["O", 0.5223, 0.8708, 0.3356], ["Zr", 0.9236, 0.9497, 0.2896], ["La", 0.9009, 0.0279, 0.6216], ["O", 0.404, 0.2615, 0.3425], ["O", 0.7509, 0.7089, 0.2441], ["Zr", 0.4102, 0.3561, 0.7604], ["O", 0.3226, 0.1182, 0.5229], ["O", 0.5645, 0.3918, 0.8415], ["La", 0.9262, 0.0782, 0.0043], ["O", 0.7943, 0.0199, 0.39], ["O", 0.6993, 0.7677, 0.9939], ["O", 0.4997, 0.2131, 0.6821], ["Zr", 0.0411, 0.2645, 0.2379], ["O", 0.2709, 0.7587, 0.2154], ["O", 0.7497, 0.6369, 0.7862], ["La", 0.127, 0.6065, 0.2384], ["La", 0.5803, 0.2553, 0.0172], ["O", 0.7002, 0.0238, 0.6672], ["O", 0.9115, 0.9898, 0.8184], ["O", 0.8962, 0.2452, 0.1405], ["O", 0.3292, 0.3636, 0.9219], ["O", 0.0377, 0.773, 0.6592], ["O", 0.8824, 0.6046, 0.577], ["La", 0.4231, 0.6991, 0.3671], ["O", 0.4066, 0.2266, 0.1027], ["Zr", 0.3725, 0.9651, 0.9506], ["O", 0.5358, 0.9386, 0.8787], ["La", 0.7155, 0.1898, 0.3256], ["O", 0.5771, 0.4335, 0.1066], ["La", 0.619, 0.577, 0.9362], ["La", 0.4056, 0.7702, 0.7197], ["Zr", 0.2531, 0.221, 0.0023], ["Zr", 0.5655, 0.0666, 0.7656], ["O", 0.8743, 0.3908, 0.8333], ["La", 0.2468, 0.5207, 0.5476], ["O", 0.0028, 0.9208, 0.4542], ["O", 0.1681, 0.6677, 0.8242], ["Zr", 0.2437, 0.5358, 0.8998], ["La", 0.6181, 0.9193, 0.5046], ["La", 0.4254, 0.0708, 0.2469], ["La", 0.9381, 0.4233, 0.0251], ["O", 0.2478, 0.986, 0.2944], ["O", 0.895, 0.2239, 0.634], ["O", 0.5271, 0.6709, 0.1515], ["O", 0.3851, 0.1266, 0.8694], ["O", 0.4287, 0.6733, 0.9098], ["O", 0.0569, 0.6196, 0.4321], ["O", 0.5934, 0.6452, 0.4881], ["O", 0.1292, 0.063, 0.6562], ["O", 0.2813, 0.5302, 0.347], ["O", 0.7396, 0.4572, 0.352], ["O", 0.6761, 0.1637, 0.866], ["Zr", 0.378, 0.7187, 0.0732], ["La", 0.1488, 0.0726, 0.4418], ["O", 0.0909, 0.1919, 0.9363], ["O", 0.2651, 0.2595, 0.7135], ["Zr", 0.1756, 0.9054, 0.1539], ["O", 0.2632, 0.0517, 0.0654], ["O", 0.8302, 0.9435, 0.1433], ["O", 0.6013, 0.7822, 0.6818], ["O", 0.3361, 0.6979, 0.5484], ["Zr", 0.7143, 0.6579, 0.6148], ["O", 0.4541, 0.9808, 0.65], ["O", 0.0315, 0.0707, 0.2409], ["O", 0.6188, 0.1206, 0.1733], ["O", 0.0679, 0.4461, 0.6204], ["O", 0.6366, 0.2893, 0.4865], ["O", 0.2865, 0.5645, 0.0739], ["O", 0.778, 0.5415, 0.0723], ["O", 0.8031, 0.8137, 0.5579], ["O", 0.5555, 0.0952, 0.4142], ["O", 0.5197, 0.5142, 0.3197], ["O", 0.0267, 0.5918, 0.0649], ["La", 0.9404, 0.4441, 0.4611], ["La", 0.6356, 0.8642, 0.1624], ["O", 0.4461, 0.8973, 0.0958], ["O", 0.0311, 0.8138, 0.2351], ["O", 0.046, 0.9294, 0.0316], ["O", 0.1843, 0.3011, 0.1446], ["La", 0.0603, 0.2847, 0.7445], ["O", 0.6919, 0.4797, 0.6146], ["La", 0.7296, 0.3092, 0.7185], ["La", 0.9719, 0.5884, 0.7711], ["Zr", 0.9703, 0.7502, 0.5138], ["La", 0.8912, 0.7345, 0.08], ["O", 0.3361, 0.5121, 0.7436], ["O", 0.9271, 0.7524, 0.8832], ["O", 0.0018, 0.431, 0.2617], ["O", 0.0435, 0.2476, 0.4081], ["La", 0.3828, 0.4099, 0.2074], ["O", 0.2533, 0.8334, 0.001], ["O", 0.2876, 0.9293, 0.7953], ["Zr", 0.6724, 0.5549, 0.2196], ["Zr", 0.4658, 0.2218, 0.4985], ["O", 0.0996, 0.4457, 0.88]]}, "structure_after_r2scan": {"lattice_angstrom": [[11.531, -0.046, 0.122], [-0.046, 11.576, 0.049], [0.122, 0.049, 11.729]], "sites_fractional": [["Zr", 0.6002, 0.4584, 0.466], ["Zr", 0.2997, 0.0856, 0.6957], ["O", 0.444, 0.3997, 0.5549], ["La", 0.7486, 0.8421, 0.8207], ["La", 0.0925, 0.8645, 0.8429], ["O", 0.526, 0.8681, 0.3358], ["Zr", 0.9221, 0.9501, 0.295], ["La", 0.9033, 0.0336, 0.6228], ["O", 0.3947, 0.2594, 0.3455], ["O", 0.7457, 0.7049, 0.2385], ["Zr", 0.4126, 0.3579, 0.7565], ["O", 0.3221, 0.1171, 0.5271], ["O", 0.5659, 0.3963, 0.836], ["La", 0.923, 0.0778, 0.0091], ["O", 0.7949, 0.0243, 0.396], ["O", 0.699, 0.7707, 0.9914], ["O", 0.4991, 0.2126, 0.6789], ["Zr", 0.0373, 0.266, 0.2418], ["O", 0.2695, 0.7598, 0.216], ["O", 0.7469, 0.6304, 0.7818], ["La", 0.1248, 0.6066, 0.244], ["La", 0.5727, 0.2551, 0.012], ["O", 0.7018, 0.0192, 0.669], ["O", 0.9094, 0.9917, 0.8211], ["O", 0.8926, 0.2459, 0.1468], ["O", 0.3324, 0.3652, 0.9204], ["O", 0.037, 0.7803, 0.6616], ["O", 0.8905, 0.6072, 0.5827], ["La", 0.4265, 0.6961, 0.3665], ["O", 0.3999, 0.2274, 0.1058], ["Zr", 0.3715, 0.9658, 0.9505], ["O", 0.5343, 0.9351, 0.8748], ["La", 0.7182, 0.1905, 0.3152], ["O", 0.5749, 0.4325, 0.1023], ["La", 0.6174, 0.5771, 0.9374], ["La", 0.4015, 0.7666, 0.7202], ["Zr", 0.2508, 0.2237, 0.0036], ["Zr", 0.5643, 0.0664, 0.7646], ["O", 0.8776, 0.3889, 0.8382], ["La", 0.2488, 0.5205, 0.5472], ["O", 0.0049, 0.9252, 0.4564], ["O", 0.1762, 0.6718, 0.8202], ["Zr", 0.2503, 0.54, 0.8992], ["La", 0.6187, 0.9211, 0.5049], ["La", 0.4262, 0.0715, 0.2469], ["La", 0.9437, 0.4233, 0.0275], ["O", 0.2449, 0.9875, 0.291], ["O", 0.8974, 0.2296, 0.6363], ["O", 0.5228, 0.6686, 0.1485], ["O", 0.3921, 0.1278, 0.8719], ["O", 0.4229, 0.668, 0.9113], ["O", 0.0622, 0.6203, 0.4376], ["O", 0.594, 0.6385, 0.4903], ["O", 0.1279, 0.0646, 0.6599], ["O", 0.2829, 0.5304, 0.3476], ["O", 0.7417, 0.4507, 0.3409], ["O", 0.6735, 0.1648, 0.8631], ["Zr", 0.3742, 0.7186, 0.0744], ["La", 0.1515, 0.0755, 0.4412], ["O", 0.0863, 0.1971, 0.9418], ["O", 0.2657, 0.2585, 0.7209], ["Zr", 0.1728, 0.9061, 0.1545], ["O", 0.2572, 0.0529, 0.0607], ["O", 0.827, 0.9478, 0.1522], ["O", 0.5999, 0.7757, 0.6805], ["O", 0.3372, 0.6999, 0.5477], ["Zr", 0.7167, 0.6548, 0.612], ["O", 0.4561, 0.9806, 0.6496], ["O", 0.0301, 0.071, 0.2413], ["O", 0.6176, 0.1233, 0.1657], ["O", 0.0703, 0.4445, 0.6218], ["O", 0.6374, 0.2851, 0.4764], ["O", 0.2832, 0.5635, 0.0754], ["O", 0.7793, 0.5405, 0.0665], ["O", 0.803, 0.8088, 0.5511], ["O", 0.5514, 0.0933, 0.4093], ["O", 0.5223, 0.5111, 0.3185], ["O", 0.0255, 0.5928, 0.0727], ["La", 0.937, 0.4397, 0.4708], ["La", 0.633, 0.8627, 0.1607], ["O", 0.4439, 0.8996, 0.095], ["O", 0.0282, 0.8137, 0.2395], ["O", 0.0407, 0.9257, 0.034], ["O", 0.1787, 0.3042, 0.143], ["La", 0.0601, 0.2861, 0.7501], ["O", 0.7144, 0.4728, 0.5953], ["La", 0.734, 0.3148, 0.7238], ["La", 0.9754, 0.5895, 0.7709], ["Zr", 0.9763, 0.7524, 0.5163], ["La", 0.8923, 0.7366, 0.0793], ["O", 0.3401, 0.5146, 0.7403], ["O", 0.9268, 0.748, 0.8828], ["O", 0.0007, 0.4308, 0.2715], ["O", 0.0399, 0.244, 0.41], ["La", 0.3802, 0.4103, 0.2088], ["O", 0.2514, 0.8336, 0.0027], ["O", 0.2871, 0.9323, 0.7975], ["Zr", 0.6733, 0.5493, 0.2138], ["Zr", 0.4667, 0.221, 0.4951], ["O", 0.1028, 0.4512, 0.8809]]}, "run_times": ["r²SCAN and HSE06 on the channel's crystal in our DFT code (8 atoms): 227 s on 16 vCPUs (AMD EPYC).", "melt, quench and vibrations of the glass with PET-MAD, 6 runs (100 atoms): 2,197 to 2,716 s each on 4 vCPUs (AMD EPYC).", "r²SCAN relaxation of the glass in our DFT code, 6 runs (100 atoms): 167 to 1,066 s each on 16 vCPUs (AMD EPYC, Intel Xeon).", "levels of the glass in our DFT code, once with HSE06 and twice with dielectric-dependent PBE0, 6 runs (100 atoms): 274 to 711 s each on 16 vCPUs (AMD EPYC, Intel Xeon).", "melt and quench of the insulator on the channel with PET-MAD, 10 runs (212 atoms): 461 to 1,265 s each on 16 vCPUs (AMD EPYC, Intel Xeon).", "r²SCAN relaxation of the stack in our DFT code, 10 runs (212 atoms): 205 to 737 s each on 16 vCPUs (AMD EPYC, Intel Xeon)."]}